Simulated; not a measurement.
{"formula": "Hf3Al", "space_group": "P6_3/mmc", "property": "relaxed structure and formation energy", "method": {"name": "r²SCAN", "program": "dft", "known_error": "On alloys and other crystals with few anions or none in our tests, it missed measured formation enthalpies by 0.05 eV per atom and volumes by 1.5% on average. Its competing phases and elements may have used any of our builds. Put on one zero, their energies agreed within 0.13 meV per atom in nine of ten, but about one magnetic run in fifty ended in another state."}, "notes": ["A learned potential took the relaxation's first steps, and DFT finished it. No distortion of lower symmetry was looked for, except any that an order of spins or orbitals brings, so the crystal may be unstable against one.", "The values with spin–orbit coupling rest on a further run, with no atom moved. All the others leave it out.", "The hull is built from a list of measured and predicted phases of these elements, in the same method. Most of those were relaxed by a learned potential and then loosely by DFT, which in a few left the potential's cell as it was.", "In our tests the cohesive energies of 22 transition metals missed by 0.4 eV per atom on average, and a compound carries its elements' errors in proportion.", "The states at the Fermi level are averaged over about 0.1 eV.", "The formation energy is relative to hcp Hf and fcc Al.", "The relaxed crystal is itself among the listed phases, one from the Materials Project."], "structure": {"cell": {"a": 6.137, "c": 4.971}, "sites": [["Hf", "6h", 0.8295, 0.659, 0.25], ["Al", "2c", "1/3", "2/3", 0.25]], "relaxed_in": "r²SCAN", "before_relaxation": {"source": "a calculated one from the Materials Project", "space_group": "P6_3/mmc", "cell": {"a": 6.128, "c": 4.967}, "sites": [["Hf", "6h", 0.8296, 0.6592, 0.25], ["Al", "2c", "1/3", "2/3", 0.25]]}}, "values": {"formation_energy_eV_per_atom": -0.242, "energy_above_hull_meV_per_atom": 18, "cohesive_energy_eV_per_atom": 5.91, "band_gap_eV": 0.0, "states_at_fermi_level_per_eV_per_atom": 0.53, "unenhanced_sommerfeld_coefficient_mJ_per_K2_per_mol_of_atoms": 1.24, "density_g_per_cm3": 11.52, "volume_Å3_per_atom": 20.27, "magnetic_order": "none", "formation_energy_with_spin_orbit_eV_per_atom": -0.242, "band_gap_with_spin_orbit_eV": 0.0, "states_at_fermi_level_with_spin_orbit_per_eV_per_atom": 0.49, "dimensions_of_bonding": 3, "is_polar": false, "nearest_neighbours_Å": {"Hf–Hf": 3.0, "Hf–Al": 3.03}, "neighbours": {"Hf": "8 Hf (2 at 3.00, 4 at 3.08 and 2 at 3.14 Å) and 4 Al (2 at 3.03 and 2 at 3.07 Å) [anticuboctahedron]", "Al": "12 Hf (6 at 3.03 and 6 at 3.07 Å) [anticuboctahedron]"}, "lowest_mixture_of_other_formulas": [{"formula": "Hf4Al3", "space_group": "P6/mmm", "share_of_atoms": 0.583, "formation_energy_eV_per_atom": -0.446, "structure_is_from": "the Materials Project"}, {"formula": "Hf", "share_of_atoms": 0.417}], "energy_above_that_mixture_meV_per_atom": 18}, "notes_on_the_results": {"notes": ["Another structure of this formula, one built by analogy with a form of Zr₃Al, in space group Pm-3m, lies 2 meV per atom below the crystal, which counts as a tie, and has nearly the same volume.", "No lower state came from starting with parallel spins."]}, "run_times": {"relaxation_and_ground_state": ["The learned potential PET-MAD, first guess at the structure, which DFT may not use (8 atoms): 30 s on 4 vCPUs (Intel Xeon).", "r²SCAN single point, 4 runs (8 atoms): from 5 s (252 k-points, light settings) to 14 s (252 k-points, spin-polarised, light settings) on 4 vCPUs (Intel Xeon), summing to 43 s.", "r²SCAN single point (8 atoms, 640 k-points): 7 s on 16 vCPUs (Intel Xeon).", "r²SCAN relaxation (8 atoms, 288 k-points, 5 steps): 3 s on one H100 GPU.", "r²SCAN single point with band energies (8 atoms, 392 k-points, bands at 136 k-points): 9 s on 16 vCPUs (AMD EPYC).", "r²SCAN single point with density of states (8 atoms, 150 k-points, 1,200-point k-mesh for the density of states): 12 s on 4 vCPUs (Intel Xeon Platinum 8488C).", "r²SCAN+SOC single point with density of states (8 atoms, 150 k-points, 1,200-point k-mesh for the density of states): 39 s on 4 vCPUs (Intel Xeon 6975P-C).", "Together these used 13 vCPU-minutes and 3 s of an H100."]}}